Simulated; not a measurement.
{"title": "The binding of Ti–O pairs in Mo", "host": {"structure": "body-centred cubic", "space_group": "Im-3m (229)", "sites_in_the_supercell": 108, "its_shortest_side_Å": 13.4}, "method": "Plane-wave PAW DFT in VASP 6.6.1, at 0 K and with no zero-point energy, in one periodic supercell of the ideal crystal. The learned potential PET-MAD proposed starts, and r²SCAN relaxed them. PBEsol and RPBE are single points on those structures, scaled to each one's own volume, and might themselves prefer others. All three share r²SCAN's corrections for a denser k-mesh and for elastic images. Relaxations were at a fixed lattice, at 420 eV on a 2×2×2 Γ-centred mesh. The pairs' began shaken, and any symmetry that they nearly ended with was then made exact. The guests' values are from final single points at 500 eV, on a 3×3×3 Γ-centred mesh, with Gaussian smearing of 0.2 eV extrapolated to none. The denser mesh is 5×5×5 Γ-centred, with r²SCAN's density held, so VASP warns of its stress and forces, which aren't used. The potential relaxed 37 placings of the pair, and r²SCAN 3 of those: the nearest few, and the potential's lowest. So a lower form, or a bound one further apart, can have been missed. Sites are compared without the correction for images, with a replaced atom going to the bulk. Alone, Ti was first relaxed without spin, and then given a starting moment in the final point. No lone moment over 0.15 μB lasted, and the pairs ran without spin. A run with spin began with a few cycles of PBEsol+U, which aren't meant to converge, so that its moments started full. No value has a U.", "definitions": "A binding energy is the total energy of the two lone guests' cells, less that of the pair's cell and the perfect one, so it's positive where they attract. It's corrected for each cell's elastic energy with its periodic images, by point dipoles in an anisotropic continuum, from r²SCAN's stresses and stiffness in all three methods. Each guest is on the site that r²SCAN found lowest for it alone, of those listed as tried, and may shift in a pair. Only the lowest place of each sort is given, and another, such as a second kind of void, can lie within 0.03 eV. The host lacks only the atoms that the guests replace. No further vacancy, antisite or third guest takes part, and nothing precipitates, though any of those may lie far lower. Spins are collinear, with no spin–orbit coupling. A relaxation volume is that by which the free crystal would swell, and a moment is that in the atom's own sphere. A guest's neighbours are the host's atoms up to 0.35 Å beyond its nearest. A lone guest's offset of under 0.1 Å from its site may only be left from a shaken start.", "lab_check": "Pairs of a substitutional and an interstitial guest missed our mark against measurements. For O with Ti, V and Ta in Nb, r²SCAN binds too weakly by 0.19, 0.14 and 0.24 eV (27, 25 and 80%), so its mean error is 37% of their mean binding, where the mark was 30%. The signs and the order are right. Those measurements (Lauf and Altstetter, Acta Metall. 27, 1979) rest on a model of trapping in alloys of a few per cent. No other host, and no interstitial but O, was checked.", "known_errors": "The cell's size is probably the largest error. Going from 108 to 256 atoms moved r²SCAN's binding energy of the closest pair by 0.004 eV (2%) for Al–Al in Cu and 0.005 (10%) for Cu–Cu in Al, but by 0.08 (48%) for Ti–O in Al, whose greatest fell by 0.06 (60%). So one of under about 0.1 eV may be the cell's, even where the methods agree. Relaxing at the coarser settings can leave 0.02 eV, which is 20% of a weak binding of 0.1 eV. In five cases, denser meshes moved r²SCAN's by up to 0.024 eV (at most 14% of a case's largest), and the other two methods', with the shared correction, by up to 0.04 (at most 42%). In two, a higher cutoff with harder datasets moved them by up to 0.008 eV (5%). Those tests moved a lone guest's relaxation volume by up to 1.3 Å³ (20%). A harder search with the same potential, from another seed, found no lower pair in 6 of 6 cases. All these tests were in Al or Cu, but for one of the self-consistent mesh in Mo. Halving the smearing moves a binding energy by 0.005 eV on average (5% of a weak one), and by up to 0.025. No second code has repeated these values.", "host's_volume_per_atom_Å³": {"r²SCAN": 15.7, "PBEsol": 15.36, "RPBE": 16.04}, "lone_guests_in_r²SCAN": {"Ti": {"site": "in place of Mo", "neighbours_Å": "8 Mo at 2.75", "off_its_site_Å": 0.0, "Bader_charge": 1.21, "moment_μB": 0.0, "relaxation_volume_Å³": -0.2, "principal_elastic_dipoles_eV": [-0.3, -0.3, -0.3]}, "O": {"site": "between the sites", "other_sites_tried_eV_above_it": {"off-centre in a vacancy of Mo": 0.35}, "neighbours_Å": "2 Mo at 1.94, 2 Mo at 2.22, 2 Mo at 2.28", "Bader_charge": -1.28, "relaxation_volume_Å³": 8.8, "principal_elastic_dipoles_eV": [8.1, 8.1, 28.9]}}, "pairs": [{"distance_Å": 1.87, "binding_energy_eV": {"r²SCAN": 0.853, "PBEsol": 0.819, "RPBE": 0.765}, "of_which_the_corrections_eV": {"for_images": -0.012, "to_the_densest_mesh": 0.008}, "r²SCAN": {"shared_neighbours": 4, "change_in_relaxation_volume_Å³": -1.0, "host's_largest_move_Å": 0.31, "Ti": {"neighbours_Å": "4 Mo at 2.61, 1 Mo at 2.89, 4 Mo at 2.95", "off_its_site_Å": 0.35, "Bader_charge": 1.25}, "O": {"neighbours_Å": "1 Mo at 1.95, 4 Mo at 2.26", "Bader_charge": -1.29}}}, {"distance_Å": 1.94, "binding_energy_eV": {"r²SCAN": 0.648, "PBEsol": 0.62, "RPBE": 0.611}, "of_which_the_corrections_eV": {"for_images": -0.005, "to_the_densest_mesh": -0.004}, "r²SCAN": {"shared_neighbours": 2, "change_in_relaxation_volume_Å³": 0.1, "host's_largest_move_Å": 0.33, "Ti": {"neighbours_Å": "2 Mo at 2.73, 4 Mo at 2.77, 2 Mo at 2.99", "off_its_site_Å": 0.03, "Bader_charge": 1.3}, "O": {"neighbours_Å": "2 Mo at 1.94, 1 Mo at 2.22", "Bader_charge": -1.28}}}, {"distance_Å": 3.53, "binding_energy_eV": {"r²SCAN": 0.055, "PBEsol": 0.057, "RPBE": 0.045}, "of_which_the_corrections_eV": {"for_images": 0.001, "to_the_densest_mesh": 0.004}, "r²SCAN": {"shared_neighbours": 2, "change_in_relaxation_volume_Å³": 0.0, "host's_largest_move_Å": 0.37, "Ti": {"neighbours_Å": "2 Mo at 2.73, 4 Mo at 2.75, 2 Mo at 2.77", "off_its_site_Å": 0.02, "Bader_charge": 1.2}, "O": {"neighbours_Å": "1 Mo at 1.94, 1 Mo at 1.95, 2 Mo at 2.23, 2 Mo at 2.26", "Bader_charge": -1.28}}}], "greatest_binding_energy_of_these_eV": {"r²SCAN": 0.853, "PBEsol": 0.819, "RPBE": 0.765}, "the_methods'_agreement": {"the_closest_form": "attracts in r²SCAN, PBEsol and RPBE", "each_method's_lowest_form": "attracts in r²SCAN, PBEsol and RPBE", "methods_that_prefer_another_form_than_r²SCAN's_by_over_0.02_eV": "none"}, "pairing_constant": {"about": "The number of pairs over the product of the lone guests' numbers, all three counted per host atom, in a dilute solution at equilibrium. It's summed over the listed forms that bind, each by its number of orientations, and has no vibrational or magnetic entropy, so it's good only to an order of magnitude at best. It's less sure where a lone guest rattles on its site, as F does in Cu, whose 24 orientations could as well count as one. The guests may not move fast enough to reach it.", "log10_at_100_°C": {"r²SCAN": 11.8, "PBEsol": 11.4, "RPBE": 10.6}, "log10_at_400_°C": {"r²SCAN": 6.7, "PBEsol": 6.5, "RPBE": 6.1}}, "atoms_near_r²SCAN's_lowest_pair_Å": "Ti 0.00 0.00 0.00; O 0.00 -1.87 0.00; Mo 0.00 -3.82 0.00; Mo -1.60 -1.91 1.60; Mo 1.60 -1.91 -1.60; Mo 1.60 -1.91 1.60; Mo -1.60 -1.91 -1.60; Mo 1.60 1.29 1.60; Mo -1.60 1.29 1.60; Mo -1.60 1.29 -1.60; Mo 1.60 1.29 -1.60; Mo 0.00 2.89 0.00; Mo 3.16 -0.32 0.00; Mo -3.16 -0.32 0.00; Mo 0.00 -0.32 3.16; Mo 0.00 -0.32 -3.16", "run_times": ["a reference's energy against its size, by r²SCAN in VASP (1 atoms): 62 s on 32 vCPUs (AMD EPYC).", "a reference's energy against its size, by PBEsol in VASP (1 atoms): 46 s on 32 vCPUs (AMD EPYC).", "a reference's energy against its size, by RPBE in VASP (1 atoms): 48 s on 32 vCPUs (AMD EPYC).", "a relaxation by r²SCAN at the quick settings, in VASP, 9 runs (108 to 109 atoms): 2,053 to 10,774 s each on 32 vCPUs (AMD EPYC, Intel Xeon).", "the strained host, for its stiffness, by r²SCAN in VASP, 6 runs (1 atoms): 311 to 1,766 s each on 32 vCPUs (AMD EPYC).", "tests of the perfect cell for a distortion and a moment, by r²SCAN in VASP (108 atoms): 12,443 s on 32 vCPUs (AMD EPYC).", "a single point by r²SCAN at the final settings, and on a denser mesh with its density held, in VASP, 8 runs (108 to 109 atoms): 3,865 to 18,066 s each on 32 vCPUs (AMD EPYC, Intel Xeon).", "a search with the learned potential PET-MAD, 6 runs: 28 to 123 s each on 8 vCPUs (AMD EPYC, Intel Xeon).", "a single point by PBEsol at the final settings, in VASP, 6 runs (108 to 109 atoms): 753 to 2,766 s each on 32 vCPUs (AMD EPYC, Intel Xeon).", "a single point by RPBE at the final settings, in VASP, 6 runs (108 to 109 atoms): 889 to 2,585 s each on 32 vCPUs (AMD EPYC)."]}